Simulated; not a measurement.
{"formula": "MgSiAsP", "space_group": "Cc", "property": "point defect", "of": {"defect": "Gd on Mg's site"}, "method": {"name": "r²SCAN supercell at one k-point, searched from several starting structures in PBEsol, corrected for its size, and set against HSE06's band edges, with the 4f electrons of Gd held in the core, as many as Gd³⁺ has, but put in the valence for a final correction to the energy", "program": "VASP 6.6.1, with our DFT code for the band edges and the permittivity, and pydefect 0.10.1 for the correction", "known_error": "This sort of defect wasn't checked systematically, but donors' levels deeper than 0.1 eV were 0.4 eV from measured ones on average, and anion vacancies' 0.6 eV; any level at which the 4f shell of Gd gains or loses an electron is missing, and so is any charge that needs one; formation energies were 0.5 eV off for Schottky and Frenkel pairs, nearly all in halides, and a like calculation of neutral oxygen vacancies was 0.8 eV off. The correction for Gd's 4f electrons hasn't been checked against measurement."}, "notes": ["Charges from +1 to −3 were calculated, in a supercell of 48 atoms whose images lie 10.5 Å apart. There, at one mean-value k-point, away from Γ, VASP relaxed 19 defect structures with PBEsol, and then, with r²SCAN, the best at each charge that the defect held. A relaxation stops, often at its first step in the second functional, once it is predicted to gain under 4 meV more in the first or 8 meV in the second, and that gain is counted. One that runs out of steps may have up to 50 meV left. The size correction (after Kumagai and Oba) uses a static permittivity of 10.4 to 10.7 by axis.", "Only the nearest neighbours are listed, so longer bonds may be left out.", "The remaining notes are on the crystal's structure and ground state.", "The gap in r²SCAN is typically 20 to 30% too narrow, by our tests."], "structure": {"cell": {"a": 8.232, "b": 8.232, "c": 6.594, "beta": 127.78}, "sites": [["Mg", "4a", 0, 0.1317, 0], ["Si", "4a", 0.0118, 0.3802, 0.4996], ["As", "4a", 0.1519, 0.1429, 0.7494], ["P", "4a", 0.1127, 0.3969, 0.2502]], "relaxed_in": "r²SCAN", "starting_structure": "a calculated one from the Open Quantum Materials Database"}, "values": {"host_band_gap_eV": 1.86, "stable_charges": [1, 0], "transition_levels": [{"charges": "+1/0", "above_valence_band_eV": 1.82, "below_conduction_band_eV": 0.04, "kind": "shallow donor"}], "formation_energy_with_fermi_level_at_valence_band_top_eV": {"+1": 0.84, "0": 2.67, "-1": null}, "formation_energy_with_fermi_level_in_mid_gap_eV": 1.78, "growth_for_these_energies": {"favours_the_defect": "most", "chemical_potentials_from_elements_at_0_K_eV": {"Gd": -3.24, "Mg": -1.19}, "in_equilibrium_with": ["solid MgSiP₂ from the Materials Project", "solid GdAs from the Materials Project", "solid SiAs (structure by analogy)"]}}, "ground_state": {"method": "r²SCAN", "program": "our DFT code", "energy_above_hull_meV_per_atom": 2, "magnetic_order": "none"}, "notes_on_the_results": {"notes": ["Aligned by the mean electrostatic potential, HSE06's valence-band top lies 0.26 eV below r²SCAN's, and its conduction-band bottom 0.07 eV above r²SCAN's, whose gap is 1.53 eV with the supercell's settings. Unless it is said below, a deep level stays put while those edges move, so its depth changes by that edge's shift.", "The level (+1/0) is shallow: no deeper state of its electron was found by a search that began in PBEsol, and a hydrogen-like model with a calculated band mass of 0.35 free-electron masses binds it by roughly 0.044 eV. No negative state was found to be stable in the gap (though the crossing (+1/−1) lies only 0.17 eV inside the conduction band).", "At a charge of +1, it has 2 P at 2.71 Å and 2 As at 2.78 Å, where Mg had 2 P at 2.55 Å and 2 As at 2.62 Å.", "At a charge of −1 it or the atoms near it can rearrange, but the best such structure that was found misses being stable by 0.38 eV where it comes nearest: it has 2 As at 2.77 to 2.93 Å, 3 P at 2.79 to 3.19 Å and 1 Si at 2.88 Å, where Mg had 2 P at 2.55 Å and 2 As at 2.62 Å, and lies 1.1 Å off the site, and one As atom has moved 1.0 Å away from the defect's site.", "These energies put the crystal 2 meV per atom above its competing phases of other formulas, which is within the functional's error, so it is taken as level with them, which narrows the chemical potentials' range or fixes them.", "The 4f electrons of Gd are held in the core, so any band edge, level or trapping that they would bring is left out. But the competing phases have those electrons in the valence. So VASP repeated the finished supercell that way at a charge of +1, with the atoms held and seven more unpaired electrons, and likewise the ferromagnetic metal. That moved the formation energy by +0.19 eV at +1, which the energies here include. The change at +1 is taken to hold at a charge of 0 too, where Gd's own state is much the same. The change wasn't calculated at charges of −1, −2 and −3, where Gd's share of the defect's electrons, or of their spin, may differ. An energy or a crossing that is quoted there borrows another charge's change. That matters most where Gd has an unpaired electron, which may gain a few tenths of an eV by aligning with the 4f spin. Each charge's spin and structure were chosen with the 4f electrons still in the core.", "With the Fermi level at the valence-band top, the formation energy is roughly 4.91 eV at a charge of −1, roughly 7.55 eV at −2 and roughly 10.47 eV at −3. By these runs those charges are never stable, and in a larger cell the defect may not keep them."]}, "run_times": {"this_property": ["Our DFT code, r²SCAN single point (8 atoms, 60 k-points): 7 s on 4 vCPUs (AMD EPYC).", "Our DFT code, HSE06 single point with band energies (8 atoms, 60 k-points, bands at 4 k-points): 65 s on 16 vCPUs (AMD EPYC).", "Our DFT code, r²SCAN single point with band energies (8 atoms, 5×5×5 k-mesh, bands at 4 k-points): 13 s on 4 vCPUs (AMD EPYC).", "Our DFT code, r²SCAN DFPT Γ-point phonons, permittivity and Born charges with their ground state (8 atoms, 80 k-points, further k-points of its own for the field's response): 46 s on 16 vCPUs (AMD EPYC).", "pydefect, finite-size charge corrections, 21 runs: 1 to 3 s each on 4 vCPUs, summing to 49 s.", "Its runs, timed or not, include those on the perfect crystal, and any on an element, but not those behind its hull of competing phases."]}}